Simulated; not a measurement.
{"step": "CH3C(CH)(CH3)NH2* + O* → CH3C(C)(CH3)NH2* + OH*", "face": "W(110)", "about": "Part of a network of reactions for the thermal atomic layer deposition of W on itself. The slab was cut from the crystal at rev-vdW-DF2's lattice (a = 3.172 Å), and is 6.7 Å thick, with its lowest 50% of atoms held. In rev-vdW-DF2's tests of this slab with Cl, CO and an adatom, a finer k-mesh than the energies' moved an energy of adsorption by up to 0.04 eV (2.1%), a wider cell (where the site was the same) by 0.010 eV (0.5%), and more held layers by 0.02 eV (0.8%), where the percentages are of those energies' mean size.", "method": "Plane-wave PAW DFT in our DFT code. rev-vdW-DF2 made the structures and vibrations, from starts that learned potentials proposed, and r²SCAN+rVV10, optB88-vdW and RPBE are single points on those structures. optB88-vdW is close kin to rev-vdW-DF2, so their agreement shows little, and RPBE has no dispersion, so it binds large fragments too weakly. A star marks what is adsorbed. Each fragment is alone in its cell on a clean face, where a film that grows is crowded and rough. Energies are electronic, with no zero-point energy unless they say so. The slab is W64, with its lowest 32 atoms held, in a cell of 1.14 nm² by 25 Å, with a dipole correction. Its k-mesh is 3×3 for structures and 3×3 for energies, which are extrapolated from a Gaussian smearing of 0.2 eV. Each energy had a search for lower electronic states. rev-vdW-DF2's also tested for a magnet, and the other methods have spin only where it found one. Wavenumbers are with the slab held still, so by the reduced mass the stretch of a bond to one of its atoms is too low, by up to about half where that atom is much the lighter. Reactants and products are each at their lowest found, and apart, from runs that aren't among those timed here. Atoms count as bonded within 1.22 times the sum of their covalent radii plus 0.1 Å, and hollows of different stacking aren't told apart.", "search": "The learned potential PET-MAD began 18 scans and 40 guesses with the bonds half made, and refined the lowest, which it also tried at 24 other places. Another learned potential climbed from 32 copies of the lowest tops. DFT tried 3 of the lowest paths, and a lower one may exist. Moves between sites and conformers are taken to be faster than the step. One calculator jumped between all these structures, which is the likely cause of any warning on its trajectory's energy.", "known_errors": ["Against 15 barriers of small molecules on Ru, Rh, Ir and NiAl, derived from measurements (three are those of functionals that match molecular beams, one of them RPBE), the mean absolute error was 0.41 eV (46% of the mean size) in rev-vdW-DF2, 0.50 (55%) in r²SCAN+rVV10, 0.35 (39%) in optB88-vdW and 0.16 (18%) in RPBE. On average rev-vdW-DF2 put the 7 from the gas 0.56 eV (77%) too low, the 5 splittings on the surface 0.29 eV (31%) too low and the 3 recombinations 0.28 eV (22%) too high. In rev-vdW-DF2, 29 differences between them of over 0.2 eV (0.87 on average) were 58% off, and 86% had the right sign. So rev-vdW-DF2 missed our pass mark (0.2 eV and 25%, with differences under 50% off and 85% right in sign). RPBE met it. Trends between faces are barely tested. No measured case had a halogen, a precursor or a large ligand, or was on Mo or a silicide.", "A random 162 steps were searched again on PET-MAD alone, about three times as hard and from another seed. In rev-vdW-DF2 its top was over 0.1 eV lower (about 14% of a typical barrier) in 24, and that much higher in 11. Only 10 of the lower ones were converged saddles that lead to the products, and those were at most 0.5 eV lower.", "As a test of the program alone, VASP made r²SCAN+rVV10 single points on the same structures for 1099 steps of smaller fragments without spin. Its barriers differed from our DFT code's by a mean 0.004 eV (0.6% of their mean size), and by at most 0.03."], "outcome": "The top is a saddle that was converged on DFT's forces, with a negative curvature along its mode. DFT relaxations from its two sides gave the structures before and after it. Those could stop at 0.05 eV/Å, so either may be a shelf and no true minimum.", "top_above_the_reactants_eV": {"rev-vdW-DF2": 1.33, "r²SCAN+rVV10": 1.4, "optB88-vdW": 1.38, "RPBE": 1.36, "range": "0.07 eV, 5% of their mean size (0.07 eV without RPBE)"}, "reaction_energy_eV": {"rev-vdW-DF2": 0.57, "r²SCAN+rVV10": 0.52, "optB88-vdW": 0.58, "RPBE": 0.53, "range": "0.06 eV, 11% of their mean size (0.06 eV without RPBE)", "signs": "agree"}, "rates": {"about": "By transition-state theory, at kT/h over the highest in free energy of the top and the two sides, with no tunnelling, diffusion or count of equivalent paths. Where two fragments meet, a constant is per site, and is to be multiplied by both coverages. The adsorbate's atoms vibrate harmonically on a rigid slab, with imaginary modes and those under 50 cm⁻¹ raised to that, which understates the entropy of what is loosely bound.", "°C": [200, 300, 400], "forward": {"rev-vdW-DF2_zero_point_change_to_the_top_eV": -0.12, "rev-vdW-DF2_prefactor_over_the_top_at_300_°C_per_s": "8.8e+12", "log10_rate_constant_per_s": {"rev-vdW-DF2": [-0.1, 2.3, 3.9], "r²SCAN+rVV10": [-0.7, 1.7, 3.4], "optB88-vdW": [-0.6, 1.9, 3.6], "RPBE": [-0.4, 2.0, 3.7], "range": [0.6, 0.6, 0.5], "range_without_RPBE": [0.6, 0.6, 0.5]}}, "backward": {"rev-vdW-DF2_zero_point_change_to_the_top_eV": -0.15, "rev-vdW-DF2_prefactor_over_the_top_at_300_°C_per_s": "4.8e+12", "log10_rate_constant_per_s": {"rev-vdW-DF2": [6.0, 7.2, 8.1], "r²SCAN+rVV10": [4.8, 6.2, 7.2], "optB88-vdW": [5.7, 7.0, 7.8], "RPBE": [5.3, 6.6, 7.5], "range": [1.2, 1.0, 0.9], "range_without_RPBE": [1.2, 1.0, 0.9]}}}, "in_rev-vdW-DF2": {"apart": {"CH3C(CH)(CH3)NH2*": "C to 3 W; H to 1 W; N to 1 W", "O*": "O to 3 W", "CH3C(C)(CH3)NH2*": "C to 4 W; N to 1 W", "OH*": "O to 3 W"}, "along_the_path": {"before": {"eV_against_the_top_on_the_structures_mesh": -1.22, "parting_C1–H2_Å": 1.17, "forming_H2–O15_Å": 2.38, "bonded": "C to 3 W; H to 1 W; N to 1 W; O to 3 W"}, "top": {"eV_against_the_top_on_the_structures_mesh": 0.0, "parting_C1–H2_Å": 1.64, "forming_H2–O15_Å": 1.24, "bonded": "C to 3 W; H to 1 W; N to 1 W; O to 3 W"}, "after": {"eV_against_the_top_on_the_structures_mesh": -0.62, "parting_C1–H2_Å": 3.41, "forming_H2–O15_Å": 0.98, "bonded": "C to 4 W; N to 1 W; O to 2 W"}}, "at_the_top": {"bonds_to_the_slab_Å": {"C1–W(s)": [2.14, 2.17, 2.25], "H2–W(s)": [1.97], "N12–W(s)": [2.29], "O15–W(s)": [2.11, 2.13, 2.29]}, "own_bonds_Å": {"C1–C3": 1.54, "C3–C4": 1.53, "C3–C8": 1.53, "C3–N12": 1.54, "H2–O15": 1.24}, "bader_charge_e": -1.71, "bader_charges_e": {"C1": -1.0, "C3": 0.3, "C4": 0.01, "C8": 0.01, "N12": -1.02, "O15": -1.13}, "work_function_eV": {"clean": 5.02, "with_it": 4.06}, "d_band_centre_of_the_bonded_atoms_when_clean_eV": 0.0, "largest_move_of_a_slab_atom_Å": 0.17, "wavenumbers_cm-1": "1429i 69 103 132 209 234 262 271 300 318 350 374 404 458 483 536 554 572 745 767 867 907 968 979 1026 1040 1126 1178 1247 1344 1366 1419 1426 1441 1443 1536 1555 2905 2918 2973 2990 3006 3017 3323 3398", "structure_Å": "C1 0.00 0.00 1.37; H2 -0.64 1.48 1.69; C3 0.53 -0.53 2.71; C4 -0.50 -1.40 3.44; H5 -0.76 -2.30 2.84; H6 -0.12 -1.73 4.42; H7 -1.43 -0.84 3.58; C8 0.99 0.61 3.63; H9 0.14 1.27 3.87; H10 1.76 1.22 3.14; H11 1.39 0.21 4.58; N12 1.75 -1.40 2.38; H13 2.60 -0.96 2.77; H14 1.66 -2.32 2.83; O15 -1.03 2.62 1.40; W(s) -1.53 0.82 0.07; W(s) -0.57 -1.70 0.01; W(s) 1.36 0.87 -0.03; W(s) 2.22 -1.75 0.17; W(s) -2.43 3.48 0.05; W(s) 0.38 3.44 0.06"}}, "run_times": ["a search for a fragment's poses with the learned potential PET-MAD (78 atoms): 397 s on 16 vCPUs (AMD EPYC).", "a search for a step's saddles with the learned potential PET-MAD (79 atoms): 1,414 s on 16 vCPUs (AMD EPYC).", "rev-vdW-DF2 search for a saddle and its ends in our DFT code, with the learned potential PET-MAD choosing the steps, 2 runs (79 atoms): 718 to 1,048 s each on 16 vCPUs (AMD EPYC).", "rev-vdW-DF2 relaxation of a slab in our DFT code (64 atoms): 78 s on 16 vCPUs (Intel Xeon).", "rev-vdW-DF2 single point on a slab in our DFT code, with a search for lower electronic states, 3 runs (64 to 79 atoms): 122 to 420 s each on 16 vCPUs (AMD EPYC, Intel Xeon).", "r²SCAN+rVV10 single point on a slab in our DFT code, with a search for lower electronic states, 2 runs (64 to 79 atoms): 151 to 524 s each on 16 vCPUs (AMD EPYC, Intel Xeon).", "optB88-vdW single point on a slab in our DFT code, with a search for lower electronic states, 2 runs (64 to 79 atoms): 45 to 96 s each on 16 vCPUs (AMD EPYC).", "RPBE single point on a slab in our DFT code, with a search for lower electronic states, 2 runs (64 to 79 atoms): 29 to 51 s each on 16 vCPUs (AMD EPYC).", "searches for saddles and their ends with a learned potential, and not DFT (79 atoms): 7 s on one shared H100.", "rev-vdW-DF2 force constants of an adsorbate by finite differences in our DFT code, 3 runs (79 atoms): 1,359 to 2,506 s each on 16 vCPUs (AMD EPYC, Intel Xeon)."]}